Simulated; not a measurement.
{"series": "A molecule breaks one of a surface atom's bonds (the etchant: HBr; the proton's relay: none; the surface: Ge(100)-(2×1), with one H on each dimer atom; the site: 1; the atom's end groups: H; the atom's bonds to the solid: 3; the kind of bond: one to the solid)", "what_changes": "the bond", "about": "These values are gathered from the members' own records, and the series may have further members that aren't given here. A pair of members is compared in the methods that have both. The methods disagree on it if two put it in opposite orders, each by more than any stated margin, and it's otherwise too close to tell if one is within that margin. Signs are counted likewise. A percentage is null where the mean size is within the margin. Agreement between methods doesn't show that they're right.", "quantities": [{"quantity": "the adsorption energy, in eV", "methods_and_checks": [{"for": ["to *Ge (a back bond)"], "about": "Plane-wave PAW DFT on slabs in VASP 6.6.1, with no zero-point terms. A learned potential proposed the structures, r²SCAN+rVV10 converged them, and any other method is a single point on those. Where 17 saddles from the same search were set against experiments, mostly for small molecules on silicon and metals, r²SCAN+rVV10's energy from the gas was off by 0.38 eV on average (70% of their mean size), and too low in 16. Against seven measured activation energies of eliminations from silanes, halodisilanes and germanes in the gas, r²SCAN+rVV10 with zero-point terms was off by 0.18 eV on average (8%), and missed our mark on the changes between like reactions (0.28 eV off, or about 100% of their mean size). On those molecules ωB97M-V (7%) and CCSD(T) (5%) met our marks. The highest step of one atom's removal didn't predict the measured activation energies of eight whole etches of Si and SiO₂, and missed our mark. Three of those, all by halogens or their atoms, had a stage for which no path to a stable product was found, and the other five were off by 0.8 eV on average (about 80%). These checks, and any counts of repeated searches, are from calculations in our DFT code, another code. The quickest 26 of 28 steps that were searched afresh in both codes had the same sort of outcome, though in one a search found only a part of the path. Their r²SCAN+rVV10 barriers and other energies differed by a mean 0.018 eV (under 2%), and by at most 0.05 eV but for two reaction energies (0.13 and 0.28 eV), whose searches probably found different products. The other 2 weren't compared. RPBE has no dispersion term, so can put a state that dispersion binds, as it does a large adsorbed molecule, far too high. The methods' agreement is therefore also counted without it."}, {"for": ["to *GeH (a dimer bond)"], "about": "Plane-wave PAW DFT on slabs in VASP 6.6.1, with no zero-point terms. A learned potential proposed the structures, r²SCAN+rVV10 converged them, and any other method is a single point on those. Where 17 saddles from the same search were set against experiments, mostly for small molecules on silicon and metals, r²SCAN+rVV10's energy from the gas was off by 0.38 eV on average (70% of their mean size), and too low in 16. Against seven measured activation energies of eliminations from silanes, halodisilanes and germanes in the gas, r²SCAN+rVV10 with zero-point terms was off by 0.18 eV on average (8%), and missed our mark on the changes between like reactions (0.28 eV off, or about 100% of their mean size). On those molecules ωB97M-V (7%) and CCSD(T) (5%) met our marks. The highest step of one atom's removal didn't predict the measured activation energies of eight whole etches of Si and SiO₂, and missed our mark. Three of those, all by halogens or their atoms, had a stage for which no path to a stable product was found, and the other five were off by 0.8 eV on average (about 80%). These checks, and any counts of repeated searches, are from calculations in our DFT code, another code. The quickest 26 of 28 steps that were searched afresh in both codes had the same sort of outcome, though in one a search found only a part of the path. Their r²SCAN+rVV10 barriers and other energies differed by a mean 0.018 eV (under 2%), and by at most 0.05 eV but for two reaction energies (0.13 and 0.28 eV), whose searches probably found different products. The other 2 weren't compared. RPBE has no dispersion term, so can put a state that dispersion binds, as it does a large adsorbed molecule, far too high. The methods' agreement is therefore also counted without it. A value “on a cluster” is a hybrid's on the slab, corrected to the named method on a cluster that is cut from it, and so isn't independent of that hybrid's."}], "members": [{"member": "to *Ge (a back bond)", "r²SCAN+rVV10": -0.21, "HSE06-D3(BJ)": -0.29, "rev-vdW-DF2": -0.22, "RPBE": 0.15}, {"member": "to *GeH (a dimer bond)", "note": "Its own record lists a doubt.", "r²SCAN+rVV10": -0.21, "HSE06-D3(BJ)": -0.29, "rev-vdW-DF2": -0.22, "RPBE": 0.17}], "agreement": {"margin": 0.03, "all methods but RPBE": {"on_each_member's_sign": {"agree": 2, "disagree": 0}, "on_each_pair's_order": {"agree": 0, "disagree": 0, "too_close_to_tell": 1}}, "all methods": {"on_each_member's_sign": {"agree": 0, "disagree": 2}, "on_each_pair's_order": {"agree": 0, "disagree": 0, "too_close_to_tell": 1}}, "HSE06-D3(BJ) against r²SCAN+rVV10": {"on_each_member's_sign": {"agree": 2, "disagree": 0}, "on_each_pair's_order": {"agree": 0, "disagree": 0, "too_close_to_tell": 1}, "mean_difference": -0.08, "mean_absolute_difference_as_percent_of_the_mean_size": 38.1, "mean_absolute_difference_in_changes_between_members_as_percent_of_their_mean_size": null}, "rev-vdW-DF2 against r²SCAN+rVV10": {"on_each_member's_sign": {"agree": 2, "disagree": 0}, "on_each_pair's_order": {"agree": 0, "disagree": 0, "too_close_to_tell": 1}, "mean_difference": -0.01, "mean_absolute_difference_as_percent_of_the_mean_size": 4.8, "mean_absolute_difference_in_changes_between_members_as_percent_of_their_mean_size": null}, "RPBE against r²SCAN+rVV10": {"on_each_member's_sign": {"agree": 0, "disagree": 2}, "on_each_pair's_order": {"agree": 0, "disagree": 0, "too_close_to_tell": 1}, "mean_difference": 0.37, "mean_absolute_difference_as_percent_of_the_mean_size": 176.2, "mean_absolute_difference_in_changes_between_members_as_percent_of_their_mean_size": null}}}, {"quantity": "the reaction energy, in eV", "methods_and_checks": [{"for": ["to *Ge (a back bond)"], "about": "Plane-wave PAW DFT on slabs in VASP 6.6.1, with no zero-point terms. A learned potential proposed the structures, r²SCAN+rVV10 converged them, and any other method is a single point on those. Where 17 saddles from the same search were set against experiments, mostly for small molecules on silicon and metals, r²SCAN+rVV10's energy from the gas was off by 0.38 eV on average (70% of their mean size), and too low in 16. Against seven measured activation energies of eliminations from silanes, halodisilanes and germanes in the gas, r²SCAN+rVV10 with zero-point terms was off by 0.18 eV on average (8%), and missed our mark on the changes between like reactions (0.28 eV off, or about 100% of their mean size). On those molecules ωB97M-V (7%) and CCSD(T) (5%) met our marks. The highest step of one atom's removal didn't predict the measured activation energies of eight whole etches of Si and SiO₂, and missed our mark. Three of those, all by halogens or their atoms, had a stage for which no path to a stable product was found, and the other five were off by 0.8 eV on average (about 80%). These checks, and any counts of repeated searches, are from calculations in our DFT code, another code. The quickest 26 of 28 steps that were searched afresh in both codes had the same sort of outcome, though in one a search found only a part of the path. Their r²SCAN+rVV10 barriers and other energies differed by a mean 0.018 eV (under 2%), and by at most 0.05 eV but for two reaction energies (0.13 and 0.28 eV), whose searches probably found different products. The other 2 weren't compared. RPBE has no dispersion term, so can put a state that dispersion binds, as it does a large adsorbed molecule, far too high. The methods' agreement is therefore also counted without it."}, {"for": ["to *GeH (a dimer bond)"], "about": "Plane-wave PAW DFT on slabs in VASP 6.6.1, with no zero-point terms. A learned potential proposed the structures, r²SCAN+rVV10 converged them, and any other method is a single point on those. Where 17 saddles from the same search were set against experiments, mostly for small molecules on silicon and metals, r²SCAN+rVV10's energy from the gas was off by 0.38 eV on average (70% of their mean size), and too low in 16. Against seven measured activation energies of eliminations from silanes, halodisilanes and germanes in the gas, r²SCAN+rVV10 with zero-point terms was off by 0.18 eV on average (8%), and missed our mark on the changes between like reactions (0.28 eV off, or about 100% of their mean size). On those molecules ωB97M-V (7%) and CCSD(T) (5%) met our marks. The highest step of one atom's removal didn't predict the measured activation energies of eight whole etches of Si and SiO₂, and missed our mark. Three of those, all by halogens or their atoms, had a stage for which no path to a stable product was found, and the other five were off by 0.8 eV on average (about 80%). These checks, and any counts of repeated searches, are from calculations in our DFT code, another code. The quickest 26 of 28 steps that were searched afresh in both codes had the same sort of outcome, though in one a search found only a part of the path. Their r²SCAN+rVV10 barriers and other energies differed by a mean 0.018 eV (under 2%), and by at most 0.05 eV but for two reaction energies (0.13 and 0.28 eV), whose searches probably found different products. The other 2 weren't compared. RPBE has no dispersion term, so can put a state that dispersion binds, as it does a large adsorbed molecule, far too high. The methods' agreement is therefore also counted without it. A value “on a cluster” is a hybrid's on the slab, corrected to the named method on a cluster that is cut from it, and so isn't independent of that hybrid's."}], "members": [{"member": "to *Ge (a back bond)", "note": "It's to the lowest product found. The first search's product gives -0.02 eV in r²SCAN+rVV10. ", "r²SCAN+rVV10": -0.08, "HSE06-D3(BJ)": -0.09, "rev-vdW-DF2": -0.08, "RPBE": 0.34}, {"member": "to *GeH (a dimer bond)", "note": "Its own record lists a doubt.", "r²SCAN+rVV10": -0.72, "HSE06-D3(BJ)": -0.79, "rev-vdW-DF2": -0.69, "RPBE": -0.24, "ωB97M-V on a cluster": -0.78}], "agreement": {"margin": 0.03, "all methods but RPBE and ωB97M-V on a cluster": {"on_each_member's_sign": {"agree": 2, "disagree": 0}, "on_each_pair's_order": {"agree": 1, "disagree": 0}}, "all methods": {"on_each_member's_sign": {"agree": 1, "disagree": 1}, "on_each_pair's_order": {"agree": 1, "disagree": 0}}, "HSE06-D3(BJ) against r²SCAN+rVV10": {"on_each_member's_sign": {"agree": 2, "disagree": 0}, "on_each_pair's_order": {"agree": 1, "disagree": 0}, "mean_difference": -0.04, "mean_absolute_difference_as_percent_of_the_mean_size": 10.0, "mean_absolute_difference_in_changes_between_members_as_percent_of_their_mean_size": 9.4}, "rev-vdW-DF2 against r²SCAN+rVV10": {"on_each_member's_sign": {"agree": 2, "disagree": 0}, "on_each_pair's_order": {"agree": 1, "disagree": 0}, "mean_difference": 0.015, "mean_absolute_difference_as_percent_of_the_mean_size": 3.8, "mean_absolute_difference_in_changes_between_members_as_percent_of_their_mean_size": 4.7}, "RPBE against r²SCAN+rVV10": {"on_each_member's_sign": {"agree": 1, "disagree": 1}, "on_each_pair's_order": {"agree": 1, "disagree": 0}, "mean_difference": 0.45, "mean_absolute_difference_as_percent_of_the_mean_size": 112.5, "mean_absolute_difference_in_changes_between_members_as_percent_of_their_mean_size": 9.4}}}]}